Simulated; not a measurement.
{"formula": "TbScO3", "space_group": "Pnma", "property": "refractive index and optical absorption", "method": {"name": "r²SCAN by independent particles, moved to HSE06's gap, without excitons, local fields, phonons or spin–orbit coupling", "program": "our DFT code"}, "notes": ["The 4f electrons of Tb are held in the core, so every transition from or to them is missing, and the real crystal can absorb light below these onsets.", "The onsets share the error of HSE06's gap. In our tests on 19 crystals other than halides to which it gave over 6 eV, HSE06 missed the measured gap, mostly an edge of absorption, by 0.65 eV on average, and was usually too narrow.", "The remaining notes are on the crystal's structure and ground state.", "Tb is calculated as trivalent, with its 4f electrons held in the core, so their moment and levels are left out. Its PAW file is pslibrary's, regenerated with an added f projector that was set by agreement with VASP.", "Tb's filled 4f level can really lie above the anions' bands, and narrow the gap greatly.", "The gap in r²SCAN is usually too narrow, unless a real 4f level lies inside it."], "caution": "The crystal's structure or ground state is in some doubt; see the notes after the results.", "values": {"refractive_index_at_long_wavelengths": 2.0, "electronic_permittivity": 4.01, "refractive_index_at_589_nm": 2.03, "refractive_index_at_589_nm_by_polarisation": {"along a": 2.05, "along b": 2.0, "along c": 2.05}, "birefringence_at_long_wavelengths": 0.051, "birefringence_at_589_nm": 0.054, "abbe_number": 45, "onset_of_direct_absorption_at_1_per_μm_eV": 6.44, "onset_above_band_gap_eV": 0.09, "onset_of_direct_absorption_at_10_per_μm_eV": 6.7, "direct_absorption_at_589_nm_per_μm": 0, "efficiency_of_an_ideal_solar_cell_0.5_μm_thick_by_direct_absorption_percent": 0.0}, "measured": ["The measured optical gap is 5.61 eV, extrapolated as a direct edge, at an unstated temperature, by spectroscopic ellipsometry, on a film, taken here to be of the form with space group Pnma (Christen et al., Applied Physics Letters, 2006). The calculation holds the 4f electrons of Tb in the core, and so leaves out their levels, which may set a measured gap.", "The measured electronic permittivity is 4.2, at or above room temperature, by infrared reflectivity, on a single crystal (Kamba et al., arXiv:1208.2119, 2012).", "A measured optical gap includes the effect of vibrations, which usually narrow it, by as much as 1 eV in the widest gaps. The exciton's binding lowers it too, and only some calculations include that. It can lie above a calculated one where the gap is indirect or forbidden, or where it is read from a Tauc plot, which depends on the kind of transition that is assumed.", "Measured: electronic permittivity 4.2 (single crystal, oscillator fit of polarized infrared reflectivity).", "Measured on TbScO3 (Pnma): refractive index 2.11 (film, ellipsometry at 400 nm)."], "structure": {"cell": {"a": 5.726, "b": 7.915, "c": 5.434}, "sites": [["Tb", "4c", 0.063, 0.25, 0.4802], ["Sc", "4a", 0, 0, 0], ["O", "4c", 0.4464, 0.25, 0.627], ["O", "8d", 0.1945, 0.5664, 0.6919]], "relaxed_in": "r²SCAN", "starting_structure": "a measured one from the Crystallography Open Database"}, "ground_state": {"method": "r²SCAN", "program": "our DFT code", "energy_above_hull_meV_per_atom": 4, "magnetic_order_without_4f_moments": "none"}, "notes_on_the_results": {"notes": ["Every transition is moved up by 1.27 eV, which makes the least direct gap 6.34 eV, as in HSE06. That is also its band gap.", "The transition across r²SCAN's least direct gap, at Γ, is weak: its Kane energy 2|p|²/m is 0.30 eV, as a mean over polarisations (0.90 along a, 0.00 along b and 0.00 along c). The first transition at that point whose mean Kane energy is 1 eV or more lies 0.69 eV higher.", "Some polarisation reaches 1 per μm at 6.37 eV, and at 6.49 eV all of them do, a spread of 0.12 eV. By axis, it is first reached at 6.37 eV along a, 6.48 eV along b and 6.49 eV along c.", "Up to 13 eV, the mean ε₂, smoothed, has peaks of 5.7 at 8.0 eV and 7.2 at 9.8 eV.", "The remaining notes are on the crystal's structure and ground state.", "Only estimates put some other structures of this formula higher, so one may still be lower. They rest partly on a stored DFT result in VASP's r²SCAN, shifted by a fit to the scale of our DFT code's r²SCAN, and partly on a structure that a learned potential relaxed, and DFT didn't."], "on_the_method": {"known_error": "We have no test with 4f electrons held in the core, and in our tests on 54 other crystals with direct gaps over 1.2 eV, it missed the refractive index measured below the gap by 3% on average."}}, "run_times": {"this_property": ["Our DFT code, HSE06 single point with band energies (20 atoms, 24 k-points, bands at 4 k-points): 96 s on 16 vCPUs (AMD EPYC).", "Our DFT code, r²SCAN single point with independent-particle optics, 2 runs (20 atoms, 72 k-points): 24 s (1 k-point for the optics, 76 empty bands) and 5.5 min (96 empty bands) on 4 vCPUs (AMD EPYC).", "Together these used 49 vCPU-minutes."]}}